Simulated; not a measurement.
{"formula": "Sc6GeP2Se3", "space_group": "C2/m", "property": "optical response and colour of a metal", "method": {"name": "r²SCAN", "program": "dft", "known_error": "In our tests on 21 metals, its reflectance near 633 nm missed the measured one by 4 percentage points in the median, but by 19 to 28 in copper, TiN and AuAl₂, and in an earlier test by 38 in VN."}, "notes": ["The spectrum is that of independent particles, without local fields or spin–orbit coupling. The free electrons' damping isn't calculated, but taken as 0.1 eV. The transitions between bands are smeared by 0.1 eV, and their lifetimes, which would smooth peaks and dips, are left out.", "A reflectance is a flat surface's at normal incidence, and the colour is that of its mirror reflection in daylight. They and ε are means over polarisations. The film is free-standing and has that mean ε, and the sunlight is AM1.5G. The sphere is far smaller than the wavelength, and a value for a range is a mean over photon energy.", "The lowest plasmon is taken as the first energy at which ε₁ rises through zero with an ε₂ under 2, or under 5 if that zero is sharp. The strongest peak of energy loss can lie far higher. Over 8 eV ε₁ often grazes zero, so the plasmon can be many eV wide, and another zero could have counted. Its energy hasn't been tested against measurement."], "values": {"unscreened_plasma_energy_of_free_electrons_eV": 3.91, "least_unscreened_plasma_energy_over_polarisations_eV": 3.41, "polarisation_of_plasmon_and_onset": "in the direction in which the crystal conducts best", "lowest_plasmon_eV": 17.86, "interband_onset_eV": null, "reflectance_percent": {"450 nm": 32, "550 nm": 35, "633 nm": 36, "650 nm": 37}, "permittivity_at_633_nm": {"ε1": 5.9, "ε2": 10}, "interband_ε2": {"0.5 eV": 4.0, "0.75 eV": 2.7, "1 eV": 3.5, "1.25 eV": 6.6, "1.5 eV": 7.5, "2 eV": 9.9, "3 eV": 8.4, "5 eV": 9.0}, "colour_CIELAB": {"L*": 66, "a*": 1, "b*": 4, "C*": 4}, "sunlight_absorbed_by_an_opaque_piece_percent": 60, "daylight_through_a_10_nm_film_percent": 42, "width_of_hyperbolic_range_eV": 0.05, "absorption_of_a_small_sphere_in_water_um2_per_um3": {"400 to 700 nm": 15, "700 to 1350 nm": 9.7}, "mean_interband_ε2_from_800_to_2500_nm": 4.6}, "structure": {"cell": {"a": 16.784, "b": 3.82, "c": 7.72, "beta": 104.01}, "sites": [["Sc", "4i", 0.1635, 0, 0.0969], ["Sc", "4i", 0.1723, 0, 0.571], ["Sc", "4i", 0.4955, 0, 0.7568], ["Ge", "2a", 0, 0, 0], ["P", "4i", 0.3329, 0, 0.6655], ["Se", "2c", 0, 0, 0.5], ["Se", "4i", 0.3329, 0, 0.1676]], "relaxed_in": "r²SCAN", "starting_structure": "a calculated one from the Alexandria database"}, "ground_state": {"method": "r²SCAN", "program": "dft", "energy_above_hull_meV_per_atom": 5, "magnetic_order": "none"}, "notes_on_the_results": {"notes": ["The free electrons' plasma energy is 3.91 eV (4.2 along b, 4.0 at 44° from a and 3.4 at 30° from c). The plasmon is given for light polarised in the direction in which the crystal conducts best. That polarisation's ε₁ first rises through zero at 1.17 eV, but with an ε₂ of 5.8 that is too damped to count as a plasmon. The lowest zero that is sharp, or has little loss, is the plasmon at 17.86 eV.", "Up to 8 eV, the mean ε₂ of the transitions between bands has local peaks of 10 at 1.9 eV, 9.0 at 3.9 eV and 8.9 at 5.1 eV. For light polarised in the direction in which the crystal conducts best, the ε₂ of the transitions between bands is already over 1 at 0.3 eV, the lowest energy that is looked at, so no onset is given. A clear window, in which it stays under 1 just above the plasmon, is looked for only where the plasmon lies under 5 eV.", "At 633 nm, depending on the polarisation, the reflectance runs from 35 to 37%, a contrast of 2 points.", "Between 0.5 and 5 eV, a small sphere of it in water absorbs with its most prominent peak at 0.99 eV, where its cross-section for each volume is 16 μm² per μm³ and ε is −3.2 + 3.8i for the polarisation that absorbs most. By 5 eV that cross-section has risen further, to 42. The sphere's plasmon needs ε₁ near −3.5 and a small ε₂.", "From 0.92 eV to 0.97 eV the crystal is hyperbolic: ε₁ is negative for one polarisation and positive for another, and in both larger in size than ε₂. The loss matters least at 0.95 eV, where ε is −5.4 + 3.7i at 40° from a and 4.8 + 3.6i at 26° from c. Its lower end is set by the positive ε₁, and just beyond it ε is 2.9 + 3.2i at 26° from c. Its upper end is set by the negative ε₁, and just beyond it ε is −3.8 + 3.8i at 40° from a."]}, "run_times": {"this_property": ["r²SCAN single point with independent-particle optics (12 atoms, 288 k-points, 144-point k-mesh for the optics, 169 bands, k·p interpolation between the k-points): 57 s on 16 vCPUs (AMD EPYC)."]}}